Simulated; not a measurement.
{"formula": "MnS", "space_group": "F-43m", "property": "relaxed structure and ground state", "method": {"name": "OFR2", "program": "VASP 6.6.1", "in_general": "The crystal is relaxed with density functional theory in VASP, a plane-wave PAW code, using OFR2, a meta-GGA functional that takes the density's Laplacian in place of the orbitals' kinetic energy, with spin. DFT starts from a learned potential's guess (PET-MAD or PET-OMat) where that lies near the starting structure, and from the starting structure too where the guess goes far. A few collinear magnetic orders are tried wherever a moment survives, and the relaxation keeps the starting symmetry unless such an order lowers it. All this is at 0 K, for perfectly ordered crystals, without zero-point energy, spin–orbit coupling, a Hubbard U or long-range dispersion forces. VASP gives the energies, forces and stresses, and our own optimiser moves the atoms and the cell, with the stress corrected for the finite cutoff. In our tests 14 of 17 magnets with up to four atoms gave a result, for 4 to 38 core-hours each, and most larger ones hadn't after three hours on 16 CPUs. Its stress missed its energy's slope by enough to move the volumes of elemental H, Mn and Fe by 4 to 5%, and its forces on Zr were noisy by up to 0.08 eV/Å. Two elements that it doesn't take here converged in it to energies that seem too low by over 0.1 eV per atom, and a compound could do the same.", "caveats": ["In our tests this functional took one or more elements, which it isn't run on, to energies that seem too low by over 0.1 eV per atom. A compound could do the same."]}, "structure": {"cell": {"a": 5.425}, "sites": [["Mn", "4a", 0, 0, 0], ["S", "4c", 0.25, 0.25, 0.25]], "relaxed_in": "OFR2", "starting_structure": "a measured one from the Crystallography Open Database", "before_relaxation": {"space_group": "F-43m", "cell": {"a": 5.6}, "sites": [["Mn", "4a", 0, 0, 0], ["S", "4c", 0.25, 0.25, 0.25]]}}, "values": {"volume_Å3_per_atom": 19.96, "density_g_per_cm3": 3.62, "formation_energy_eV_per_atom": -0.76, "band_gap_eV": 1.29, "least_direct_gap_eV": 1.48, "magnetic_order": "antiferromagnetic", "net_spin_moment_μB_per_formula_unit": 0.0, "largest_atomic_spin_moment_μB": 3.87}, "measured": ["Measured at an unlisted temperature: a = 5.600 Å (Wyckoff, Crystal Structures, volume 1, 1963; COD 9008854). The relaxed volume is 9.1% smaller."], "notes_on_the_results": {"notes": ["Relaxed MnS: space group F-43m, 2 atoms in the primitive cell, 19.96 Å³ per atom, 3.62 g/cm³", "Neighbours: Mn has 4 S at 2.35 Å [MnS₄ tetrahedron]. S has 4 Mn at 2.35 Å. The shortest Mn–Mn distance is 3.84 Å.", "Formation energy: −0.760 eV per atom, from antiferromagnetic γ-Mn (space group I4/mmm, not its usual form) and orthorhombic S₈ (space group Fddd).", "Magnetism: antiferromagnetic, with no net moment. Spins are opposed in 2/3 of the Mn–Mn pairs at 3.84 Å and in 1/3 at 5.42 Å. The moments within atomic spheres, whose radii are about 0.4 of each atom's shortest bond and so grow with it, are Mn ±3.87 μB.", "This is the lowest state found from five collinear starts. On the structure relaxed from parallel spins, rougher runs with fewer k-points give the states these energies in meV per Mn, by the share of Mn–Mn pairs that are opposed: this order (2/3 at 3.96 Å and 1/3 at 5.60 Å), −254; 2/3 at 3.96 Å and none at 5.60 Å, −248; 7/12 at 3.96 Å and half at 5.60 Å, −225; half at 3.96 Å and all at 5.60 Å, −192; parallel, 0. With each relaxed and with the full k-points, this state lies 298 meV per Mn below parallel spins. In the list, the state at 0 is a metal.", "This order strains the crystal by up to 0.9%, which is averaged out in the structure above.", "Band gap (OFR2): 1.29 eV, indirect. The least direct gap is 1.48 eV. That is in the zone of the magnetic cell, which is 4 times as large as the crystal's primitive cell and folds its bands."]}, "run_times": {"this_calculation": ["VASP, OFR2 single point, 8 runs (spin-polarised): from 85 s (2 atoms, 5×5×5 k-mesh, light settings) to 18 min (4 atoms, 512 k-points, light settings) on 4 vCPUs, summing to 56 min.", "VASP, OFR2 single point, 2 runs (8 atoms, spin-polarised): 6.7 min (256 k-points, light settings) and 9.9 min (128 k-points) on 16 vCPUs.", "The learned potential PET-OMat, finite-difference Hessian to precondition DFT's relaxation, 6 runs: from 9 s (2 atoms) to 10 s (4 atoms) on 4 vCPUs (AMD EPYC), summing to 57 s.", "VASP, OFR2 relaxation, 3 runs (spin-polarised): from 11 min (2 atoms, 6×6×6 k-mesh, 3 steps) to 46 min (2 atoms, 10×10×10 k-mesh, 3 steps) on 4 vCPUs (Intel Xeon), summing to 87 min.", "VASP, OFR2 relaxation, 3 runs (spin-polarised): from 18 min (2 atoms, 14×14×14 k-mesh, 3 steps) to 57 min (8 atoms, 32 k-points, 8 steps) on 16 vCPUs (AMD EPYC), summing to 98 min.", "VASP, OFR2 single point with band energies (8 atoms, 128 k-points, bands at 94 k-points, spin-polarised): 6.7 min on 16 vCPUs (Intel Xeon).", "Together these used 42 vCPU-hours."]}}